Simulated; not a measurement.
{"formula": "Sc4InSnC2", "space_group": "P-6m2", "property": "Mössbauer parameters", "of": {"nucleus": "119Sn"}, "method": {"name": "r²SCAN", "program": "dft", "known_error": "In our tests its isomer shifts missed 27 measured ones by 0.12 mm/s on average, and its splittings were typically a quarter off, and too large for tin(II)."}, "notes": ["The parameters are for atoms at rest. Velocities are for the γ ray of 23.87 keV. The splitting has the sign of eQVzz, for the excited level's tabulated quadrupole moment Q of −132 mb (Stone, IAEA, INDC(NDS)-0833, 2021).", "The isomer shift is against CaSnO₃ or SnO₂, from the density at the nucleus by a straight line that is fitted to the measured shifts of 27 sites. How well it ranks similar crystals hasn't been tested.", "Spin–orbit coupling is left out, which can move the gradients at and beside In and Sn. In our tests it moved some heavy elements' by next to nothing, and Bi's in Bi₂Se₃ by over half."], "values": {"sites": {"Sn": {"isomer_shift_mm_per_s": 2.23, "quadrupole_splitting_mm_per_s": 3.1, "Vzz_1e21_V_per_m2": -37.4, "asymmetry": 0, "Vzz_axis": "along c"}}}, "structure": {"cell": {"a": 3.364, "c": 15.009}, "sites": [["Sc", "2g", 0, 0, 0.3332], ["Sc", "2h", "1/3", "2/3", 0.171], ["In", "1a", 0, 0, 0], ["Sn", "1d", "1/3", "2/3", 0.5], ["C", "2i", "2/3", "1/3", 0.2536]], "relaxed_in": "r²SCAN", "starting_structure": "a calculated one from the Open Quantum Materials Database"}, "ground_state": {"method": "r²SCAN", "program": "dft", "energy_above_hull_meV_per_atom": 3, "magnetic_order": "none"}, "notes_on_the_results": {"notes": ["By Löwdin's projections, Sn's valence shell holds 1.55 s and 2.97 p electrons, of which the p orbital along the axis of Vzz holds 1.34 electrons, and the two across it 0.81 each on average. These counts move charge from anions to cations, so they compare only between sites with like neighbours, and to about 0.03 electron. In our tests such counts followed large changes of a gradient, but not always those of about 10%. In a few test crystals an s electron was worth about +3.6 mm/s of shift, and a p electron −0.4."]}, "run_times": {"this_property": ["r²SCAN single point with electric field gradients (8 atoms, 3,456 k-points): 14 s on 16 vCPUs (AMD EPYC).", "r²SCAN single point with electric field gradients (8 atoms, 1,805 k-points): 27 s on 4 vCPUs (AMD EPYC).", "r²SCAN single point (8 atoms, 900 k-points): 24 s on 4 vCPUs (AMD EPYC).", "Together these used 7.1 vCPU-minutes."]}}